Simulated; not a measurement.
{"material": "amorphous HfAl₂O₅", "defect": "interstitial Cl", "method": "These results are calculated by density functional theory, in the hybrid HSE06 unless a key names another functional. The film is modelled by 6 periodic cells, with no surface, which were chosen from 8 for a low energy and a wide gap. First the learned potential PET-MAD-S 1.6 quenched them from the melt at about 70 K/ps, with springs to keep hot anions from pairing. r²SCAN then aged each by keeping whichever of over 100 local disturbances lowered it, and r²SCAN+rVV10 relaxed it to zero stress. Plain r²SCAN then relaxed its atoms once more. Each site is a random hollow of a cell. The film only relaxes about the defect, and isn't melted or annealed with it, so an impurity that was there during growth may be bonded otherwise. The search can move the defect by a bond or more, and to another place at each charge. Our plane-wave PAW DFT code relaxed each charge at fixed volume and spin, first in r²SCAN (500 eV) from distorted starts and from the neighbouring charges' structures, and then in HSE06 (450 eV) from the best of those, at the k-point (¼, ¼, ¼), with Γ too for the band edges. Spin–orbit coupling and zero-point motion are left out. Charged cells have Kumagai and Oba's correction, and vertical levels that of Gake et al., both in our own code, with the film's dielectric constants from perturbation theory in r²SCAN, at Γ in one to three of its cells.", "known_error": "In our tests, mostly on vacancies, H and main-group guests in oxides and nitrides, a site's thermodynamic level in HSE06 moved by 0.05 eV in VASP at the same structures (root mean square), by 0.2 in a cell four times as large, and by 0.2 with 60% more starts, which moved a mean of six sites by 0.1. Most hardly moved, and a few by 1 eV or more. Those starts moved HSE06's vertical levels by 0.4 eV, and formation energies in both HSE06 and r²SCAN by 0.2, apart from two sites in Si₃N₄. Where we compared them, HSE06's gaps of such cells lay from about 1.5 eV under measured ones (SiO₂ and AlN) to about 1 over (Nb₂O₅), so whether a level near an edge is in a real film's gap isn't settled.", "check_against_measurements": "In HSE06, eleven vertical levels in amorphous oxides were 0.9 eV from measured absorption, photoemission and detrapping energies (root mean square), which misses our bar of 0.6, though an absorption also has the attraction that these leave out. The error in a change was 1.2 eV, against 2.1 for predicting none. HSE06's thermodynamic levels in two silicate glasses failed against redox potentials in melts: under 80% of pairs were in order, and changes were worse than predicting none. A melt compensates each charge and these cells don't, and the errors follow the defect's charge, by about 1 eV for each unit.", "definitions": "A level is the Fermi level at which two relaxed charges are equal in energy, whatever barrier lies between them. A vertical level keeps the atoms of its first charge, and has no attraction between electron and hole. Each method's edges are its own highest filled and lowest empty levels of the same cell with nothing added. They can be tail states, and they and the film's own traps can lie on the miscoordinated atoms that a fast quench leaves. U is the level at which a charge gains an electron less that at which it loses one. It is given only at sites where every carrier is on or beside the defect, so its mean needn't be the difference of the mean levels. A carrier counts as spread if under about half of it lies in a sphere of 15 atoms' volume. So small a cell can't hold a shallow, hydrogen-like state. A state with no unpaired electron is spin-restricted. Each method has its own state of each charge, which is the lowest that it found, except that one with a spread carrier has to be 0.7 eV lower to count, and one with a carrier trapped elsewhere 0.5 eV. Charges that weren't tried can be lower, as the film itself can trap further carriers. A bond is any contact within 0.45 Å of the covalent radii's sum that no third atom bridges at over 80°. Formation energies have the Fermi level at the method's own valence edge, and exchange atoms with Cl₂ molecules. They leave out what the glass itself gained, where undoing the defect shows a gain. An atom's spin or share is that in its Voronoi cell.", "charges_tried": ["+1", "0", "−1"], "site": "2 of 6", "place_angstrom": [1.42, 1.27, 4.36], "the_host_cells_atoms_by_number_of_bonds_in_r2scan": {"Al": {"4": 13, "5": 8, "6": 7}, "Hf": {"6": 6, "7": 7, "8": 1}, "O": {"2": 2, "3": 49, "4": 19}}, "structure_before_relaxing_made_from_the_r2scan_host": {"lattice_angstrom": [[10.732, -0.236, -0.228], [-0.23, 10.615, 0.02], [-0.227, 0.023, 10.949]], "positions_angstrom": {"Al1": [4.7, 9.43, 9.65], "Al2": [2.92, 1.14, 8.83], "Al3": [5.49, 3.4, 0.52], "Al4": [5.31, 6.59, 3.25], "Al5": [2.24, 4.52, 8.93], "Al6": [5.73, 9.26, 7.14], "Al7": [6.22, 8.2, 0.74], "Al8": [2.58, 7.55, 4.81], "Al9": [5.25, 9.54, 4.17], "Al10": [9.05, 7.23, 0.06], "Al11": [7.95, 2.32, 3.15], "Al12": [4.5, 2.11, 3.25], "Al13": [7.86, 7.38, 3.32], "Al14": [5.04, 6.18, 6.59], "Al15": [5.91, 1.43, 9.15], "Al16": [9.43, 2.27, 7.7], "Al17": [-0.6, 1.37, 5.15], "Al18": [4.65, 0.27, 1.13], "Al19": [2.67, 4.89, 3.55], "Al20": [5.08, 3.78, 8.22], "Al21": [10.55, 3.86, 3.59], "Al22": [0.62, 2.43, 10.45], "Al23": [8.09, 4.91, 1.52], "Al24": [1.06, 1.83, 2.57], "Al25": [8.66, 4.99, 9.36], "Al26": [5.43, 4.01, 4.84], "Al27": [6.66, 6.83, 8.88], "Al28": [0.74, 5.28, 6.14], "Hf29": [8.53, -0.19, 9.1], "Hf30": [0.55, 10.45, 7.16], "Hf31": [2.9, 3.01, 6.3], "Hf32": [6.69, 1.67, 5.87], "Hf33": [3.79, 6.57, 0.07], "Hf34": [2.6, 7.97, 8.03], "Hf35": [10.46, 7.96, 4.89], "Hf36": [9.47, 9.7, 1.72], "Hf37": [1.23, 9.52, 10.48], "Hf38": [2.37, 10.08, 3.18], "Hf39": [0.43, 5.35, 0.76], "Hf40": [8.85, 2.06, 0.38], "Hf41": [9.8, 7.6, 8.19], "Hf42": [8.47, 5.2, 6.17], "O43": [7.37, 1.32, 10.04], "O44": [5.61, 3.12, 9.79], "O45": [8.56, 1.0, 2.12], "O46": [9.34, 3.96, -0.15], "O47": [6.26, 10.12, 8.63], "O48": [1.96, 6.53, 0.77], "O49": [9.52, 6.05, 1.44], "O50": [4.96, 7.33, 1.59], "O51": [9.13, 8.64, 3.42], "O52": [10.24, 9.81, 8.72], "O53": [1.07, 6.51, 4.94], "O54": [5.51, 7.72, 10.0], "O55": [2.69, 1.59, 3.19], "O56": [4.2, 3.96, 3.42], "O57": [10.38, 6.22, 6.79], "O58": [1.9, 4.11, 4.96], "O59": [4.45, 4.78, 0.48], "O60": [4.18, 9.16, 7.9], "O61": [0.35, -0.11, 5.1], "O62": [10.02, 4.21, 5.24], "O63": [8.95, 3.92, 7.9], "O64": [4.89, 0.15, 2.99], "O65": [1.16, 4.1, 10.24], "O66": [5.64, 5.45, 8.22], "O67": [8.44, 1.53, 4.71], "O68": [5.61, 9.82, 0.44], "O69": [3.46, 6.46, 3.61], "O70": [-0.24, 8.7, 0.62], "O71": [7.01, 5.95, 2.56], "O72": [1.09, 4.65, 2.64], "O73": [3.33, 3.12, 8.55], "O74": [2.4, 1.25, 7.08], "O75": [1.44, 8.68, 6.45], "O76": [8.18, 8.29, 9.41], "O77": [8.15, 6.2, 7.97], "O78": [7.16, 3.35, 1.19], "O79": [6.3, 2.51, 3.73], "O80": [7.91, 8.2, 1.21], "O81": [7.03, 3.76, 5.82], "O82": [9.57, 8.8, 6.56], "O83": [0.73, 0.12, 2.37], "O84": [0.29, 2.5, 1.15], "O85": [4.73, 2.02, 1.36], "O86": [9.45, 0.06, -0.01], "O87": [5.92, 10.25, 5.67], "O88": [3.42, 6.95, 6.39], "O89": [2.99, 6.09, 9.05], "O90": [5.65, 2.14, 7.56], "O91": [9.93, 6.18, 9.88], "O92": [-0.16, 1.77, 6.82], "O93": [1.49, 4.33, 7.38], "O94": [4.53, 2.18, 5.2], "O95": [6.24, 8.18, 3.67], "O96": [9.89, 1.83, 9.33], "O97": [4.4, 0.63, 9.7], "O98": [8.98, 3.76, 2.75], "O99": [2.82, 10.04, 1.22], "O100": [1.99, 10.06, 8.61], "O101": [8.11, 1.12, 7.39], "O102": [6.15, 7.59, 7.14], "O103": [7.46, 5.95, 10.43], "O104": [1.76, 1.18, 10.21], "O105": [3.13, 8.56, 10.18], "O106": [1.31, 8.53, 3.74], "O107": [0.9, 7.92, 9.18], "O108": [0.13, 2.37, 3.92], "O109": [3.63, 9.02, 4.52], "O110": [5.69, 5.81, 4.9], "O111": [8.69, 6.62, 4.74], "O112": [4.43, 4.34, 6.48], "Cl113": [1.42, 1.27, 4.36]}}, "gap_in_hse06_ev": 5.89, "gap_in_r2scan_ev": 4.81, "levels": [{"charges": "+1/0", "above_valence_edge_in_hse06_ev": 1.37, "below_conduction_edge_in_hse06_ev": 4.52, "above_valence_edge_in_r2scan_ev": 0.39, "notes_on_hse06": ["Here a carrier lies mainly on the film's atoms beyond the defect's first neighbours at charge 0, in a trap that the film has anyway or that the defect made."]}, {"charges": "0/−1", "above_valence_edge_in_hse06_ev": 1.91, "below_conduction_edge_in_hse06_ev": 3.98, "above_valence_edge_in_r2scan_ev": 1.11, "notes_on_hse06": ["Here a carrier lies mainly on the film's atoms beyond the defect's first neighbours at charge 0, in a trap that the film has anyway or that the defect made."]}], "vertical_levels": [{"from_charge": "+1", "to_charge": "0", "above_valence_edge_in_hse06_ev": 5.63, "below_conduction_edge_in_hse06_ev": 0.26}], "states_in_hse06": [{"charge": "+1", "unpaired_electrons": 0, "carriers": "on or beside the defect", "lowest_of_the_charges_tried_at_fermi_levels": "below 1.37 eV", "formation_energy_in_hse06_ev": -0.25, "formation_energy_in_r2scan_ev": 0.34, "correction_included_in_hse06_ev": 0.3, "bonds_of_the_added_Cl": "O at 1.64, Hf at 2.61 Å", "new_bonds_between_anions": ["O94–Cl113 at 1.63 Å"], "other_minima": [{"uncorrected_energy_over_this_in_hse06_ev": -0.23, "unpaired_electrons": 0, "carriers": "some trapped elsewhere in the film"}, {"uncorrected_energy_over_this_in_hse06_ev": 0.4, "unpaired_electrons": 2, "carriers": "some trapped elsewhere in the film"}], "unpaired_electrons_tried_in_either_method": [0, 2], "starts": {"HSE06": 3, "r²SCAN": 20}, "largest_force_ev_per_angstrom": 0.055, "relaxed_positions_of_atoms_that_moved_over_0.15_angstrom": {"Al2": [2.88, 1.11, 8.98], "Al8": [2.63, 7.44, 4.66], "Al9": [5.36, 9.53, 4.07], "Al12": [4.45, 2.06, 3.1], "Hf31": [2.72, 3.16, 6.51], "Hf32": [6.88, 1.64, 5.97], "O55": [2.71, 1.55, 2.92], "O56": [4.17, 3.8, 3.54], "O61": [0.21, -0.14, 5.17], "O69": [3.46, 6.29, 3.51], "O73": [3.38, 3.31, 8.59], "O74": [2.15, 1.5, 7.43], "O79": [6.15, 2.41, 3.92], "O93": [1.43, 4.48, 7.48], "O94": [3.86, 1.78, 5.24], "O95": [6.38, 8.2, 3.6], "O109": [3.84, 8.69, 4.17], "O112": [4.48, 4.14, 6.34], "Cl113": [3.35, 0.24, 5.45]}}, {"charge": "0", "unpaired_electrons": 1, "carriers": "some trapped elsewhere in the film", "lowest_of_the_charges_tried_at_fermi_levels": "above 1.37 eV and below 1.91 eV", "formation_energy_in_hse06_ev": 1.12, "formation_energy_in_r2scan_ev": 0.73, "bonds_of_the_added_Cl": "Hf at 2.56, Hf at 2.56, Hf at 2.74 Å", "atoms_with_most_spin": [{"atom": "O82", "spin": 0.86, "from_the_added_atom_angstrom": 5.1, "bonds": "Hf at 2.15, Hf at 2.17 Å"}], "other_minima": [{"uncorrected_energy_over_this_in_hse06_ev": 0.88, "unpaired_electrons": 1, "carriers": "on or beside the defect"}], "unpaired_electrons_tried_in_either_method": [1], "starts": {"HSE06": 3, "r²SCAN": 16}, "largest_force_ev_per_angstrom": 0.027, "relaxed_positions_of_atoms_that_moved_over_0.15_angstrom": {"Al2": [2.86, 1.2, 9.14], "Al17": [-0.78, 1.33, 5.14], "Hf30": [0.58, 10.72, 7.2], "Hf34": [2.48, 8.05, 8.12], "Hf37": [1.33, 9.5, 10.7], "Hf38": [2.5, 10.13, 3.26], "O44": [5.81, 3.16, 9.72], "O51": [9.24, 8.52, 3.32], "O52": [9.9, 9.78, 8.2], "O55": [2.75, 1.66, 2.99], "O61": [-0.13, -0.27, 5.36], "O73": [3.43, 3.31, 8.71], "O74": [1.96, 1.73, 7.75], "O75": [0.91, 8.64, 6.87], "O82": [8.88, 8.4, 6.4], "O88": [3.32, 7.1, 6.39], "O90": [5.46, 2.13, 7.52], "O92": [-0.3, 1.87, 6.73], "O94": [4.56, 2.36, 5.17], "O99": [2.94, 9.98, 1.29], "O100": [1.89, 10.15, 8.77], "O101": [7.96, 1.22, 7.42], "O104": [1.76, 1.16, 10.54], "O106": [1.38, 8.69, 4.03], "O107": [0.85, 8.03, 9.38], "O109": [3.81, 8.8, 4.25], "Cl113": [2.84, 0.39, 5.64]}}, {"charge": "−1", "unpaired_electrons": 0, "lowest_of_the_charges_tried_at_fermi_levels": "above 1.91 eV", "formation_energy_in_hse06_ev": 3.03, "formation_energy_in_r2scan_ev": 1.84, "correction_included_in_hse06_ev": -0.04, "bonds_of_the_added_Cl": "Hf at 2.57, Hf at 2.61, Hf at 2.71 Å", "unpaired_electrons_tried_in_either_method": [0], "starts": {"HSE06": 1, "r²SCAN": 10}, "largest_force_ev_per_angstrom": 0.03, "relaxed_positions_of_atoms_that_moved_over_0.15_angstrom": {"Al2": [2.89, 1.21, 9.1], "Al17": [-0.75, 1.35, 5.14], "Hf30": [0.56, 10.68, 7.21], "Hf35": [10.33, 7.96, 5.0], "O44": [5.82, 3.14, 9.7], "O52": [10.12, 9.85, 8.51], "O55": [2.74, 1.67, 2.99], "O59": [4.52, 4.77, 0.34], "O61": [-0.05, -0.21, 5.31], "O73": [3.44, 3.27, 8.71], "O74": [1.94, 1.72, 7.72], "O75": [1.0, 8.65, 6.83], "O82": [9.07, 8.46, 6.51], "O88": [3.34, 7.07, 6.38], "O90": [5.46, 2.11, 7.51], "O92": [-0.32, 1.84, 6.76], "O94": [4.58, 2.36, 5.16], "O101": [7.96, 1.21, 7.44], "O104": [1.76, 1.16, 10.47], "O106": [1.36, 8.68, 4.0], "O107": [0.88, 8.0, 9.35], "O109": [3.79, 8.79, 4.24], "O111": [8.69, 6.5, 4.64], "Cl113": [2.85, 0.39, 5.63]}}]}